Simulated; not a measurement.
{"formula": "C6H18N2O10Te2V2", "space_group": "P2_1/c", "property": "electric field gradients and quadrupole couplings", "method": {"name": "r²SCAN+U+rVV10 (U = 1 eV on V)", "program": "dft", "known_error": "In our tests on 74 crystals, none a known magnet or with a U, 83 quadrupole couplings lay typically 10% from the measured ones, but small ones can be far off, and in four salts with nearly degenerate d orbitals Fe's Mössbauer splittings were mostly 1.6 to 3 times too large."}, "notes": ["The gradients are for atoms at rest. Vzz is the tensor's principal value of largest size. A coupling is the size of eQVzz/h, for the isotope's tabulated quadrupole moment Q (Stone, IAEA, INDC(NDS)-0833, 2021). A site's number counts its element's sites in the structure's order.", "Spin–orbit coupling is left out, which can move the gradients at and beside Te. In our tests it moved some heavy elements' by next to nothing, and Bi's in Bi₂Se₃ by over half.", "Our tests had no ²H, and no ¹⁴N in a molecule. Where water or a CH₃, NH₃ or NH₄ group turns, a measured coupling is an average, and can be far smaller.", "The remaining notes are on the crystal's structure and ground state.", "In our tests on oxides, the gap in r²SCAN with a U missed measured ones by 0.5 eV on average, and was about as often too wide as too narrow."], "caution": "Some of these results are doubtful; see the notes after them.", "values": {"sites": {"N": {"Vzz_1e21_V_per_m2": -2.9, "asymmetry": 0.26, "isotope": "14N", "quadrupole_coupling_size_MHz": 1.43, "highest_NQR_line_MHz": 1.17}, "H1": {"Vzz_1e21_V_per_m2": 2.59, "asymmetry": 0.07, "isotope": "2H", "quadrupole_coupling_size_MHz": 0.179, "highest_NQR_line_MHz": 0.137}, "H2": {"Vzz_1e21_V_per_m2": 2.82, "asymmetry": 0.09, "isotope": "2H", "quadrupole_coupling_size_MHz": 0.195, "highest_NQR_line_MHz": 0.15}, "H3": {"Vzz_1e21_V_per_m2": 2.77, "asymmetry": 0.08, "isotope": "2H", "quadrupole_coupling_size_MHz": 0.191, "highest_NQR_line_MHz": 0.147}, "H4": {"Vzz_1e21_V_per_m2": 2.59, "asymmetry": 0.08, "isotope": "2H", "quadrupole_coupling_size_MHz": 0.179, "highest_NQR_line_MHz": 0.138}, "H5": {"Vzz_1e21_V_per_m2": 2.55, "asymmetry": 0.08, "isotope": "2H", "quadrupole_coupling_size_MHz": 0.177, "highest_NQR_line_MHz": 0.136}, "H6": {"Vzz_1e21_V_per_m2": 2.71, "asymmetry": 0.1, "isotope": "2H", "quadrupole_coupling_size_MHz": 0.187, "highest_NQR_line_MHz": 0.145}, "H7": {"Vzz_1e21_V_per_m2": 2.34, "asymmetry": 0.04, "isotope": "2H", "quadrupole_coupling_size_MHz": 0.162, "highest_NQR_line_MHz": 0.123}, "H8": {"Vzz_1e21_V_per_m2": 2.71, "asymmetry": 0.08, "isotope": "2H", "quadrupole_coupling_size_MHz": 0.187, "highest_NQR_line_MHz": 0.144}, "H9": {"Vzz_1e21_V_per_m2": 2.72, "asymmetry": 0.09, "isotope": "2H", "quadrupole_coupling_size_MHz": 0.188, "highest_NQR_line_MHz": 0.145}, "V": {"Vzz_1e21_V_per_m2": 5.99, "asymmetry": 0.57, "Vzz_axis": "at 89° to its shortest bond (to O)", "isotope": "51V", "quadrupole_coupling_size_MHz": 7.53, "highest_NQR_line_MHz": 1.56}, "C1": {"Vzz_1e21_V_per_m2": 3.57, "asymmetry": 0.39}, "C2": {"Vzz_1e21_V_per_m2": 4.07, "asymmetry": 0.26}, "C3": {"Vzz_1e21_V_per_m2": 4.11, "asymmetry": 0.08}, "O1": {"Vzz_1e21_V_per_m2": 3.26, "asymmetry": 0.83, "isotope": "17O", "quadrupole_coupling_size_MHz": 2.02, "highest_NQR_line_MHz": 0.548}, "O2": {"Vzz_1e21_V_per_m2": 9.79, "asymmetry": 0.43, "isotope": "17O", "quadrupole_coupling_size_MHz": 6.06, "highest_NQR_line_MHz": 1.76}, "O3": {"Vzz_1e21_V_per_m2": -3.98, "asymmetry": 0.83, "isotope": "17O", "quadrupole_coupling_size_MHz": 2.46, "highest_NQR_line_MHz": 0.669}, "O4": {"Vzz_1e21_V_per_m2": 9.27, "asymmetry": 0.51, "isotope": "17O", "quadrupole_coupling_size_MHz": 5.74, "highest_NQR_line_MHz": 1.65}, "O5": {"Vzz_1e21_V_per_m2": 9.63, "asymmetry": 0.27, "isotope": "17O", "quadrupole_coupling_size_MHz": 5.96, "highest_NQR_line_MHz": 1.76}, "Te": {"Vzz_1e21_V_per_m2": -46.0, "asymmetry": 0.11}}}, "structure": {"cell": {"a": 10.643, "b": 6.308, "c": 11.423, "beta": 104.9}, "sites": [["N", "4e", 0.1483, 0.1722, 0.006], ["H", "4e", 0.0105, 0.6857, 0.4161], ["H", "4e", 0.0196, 0.0948, 0.412], ["H", "4e", 0.0589, 0.2032, 0.819], ["H", "4e", 0.0949, 0.5359, 0.6251], ["H", "4e", 0.1769, 0.0976, 0.383], ["H", "4e", 0.1734, 0.0715, 0.629], ["H", "4e", 0.2116, 0.0606, 0.9848], ["H", "4e", 0.2674, 0.196, 0.183], ["H", "4e", 0.3113, 0.1356, 0.5741], ["V", "4e", 0.317, 0.7085, 0.3247], ["C", "4e", 0.0444, 0.0644, 0.0499], ["C", "4e", 0.0972, 0.1948, 0.3965], ["C", "4e", 0.2312, 0.1996, 0.6058], ["O", "4e", 0.1634, 0.6491, 0.302], ["O", "4e", 0.3096, 0.6831, 0.6677], ["O", "4e", 0.354, 0.5793, 0.9109], ["O", "4e", 0.3686, 0.5155, 0.4726], ["O", "4e", 0.4615, 0.545, 0.2889], ["Te", "4e", 0.461, 0.6828, 0.6085]], "relaxed_in": "r²SCAN+U+rVV10 (U = 1 eV on V)", "starting_structure": "a measured one from the Crystallography Open Database"}, "ground_state": {"method": "r²SCAN+U+rVV10", "program": "dft", "energy_above_hull_meV_per_atom": 208, "magnetic_order": "none"}, "notes_on_the_results": {"notes": ["By Löwdin's projections, V's d orbitals hold 3.24 electrons, and dxy + dx²−y² − (dxz + dyz)/2 − dz² is +0.25, with z along the axis of Vzz. These counts move charge from anions to cations, so they compare only between sites with like neighbours, and to about 0.03 electron. A positive imbalance makes Vzz more positive, but uneven p orbitals, which aren't counted, often outweigh it.", "Where the asymmetry is near 1, Vzz's sign and axis say little."]}, "run_times": {"this_property": ["r²SCAN+U+rVV10 single point with electric field gradients (80 atoms, 54 k-points): 45 s on 16 vCPUs (AMD EPYC).", "r²SCAN+U+rVV10 single point (80 atoms, 54 k-points): 63 s on 16 vCPUs (AMD EPYC).", "Together these used 29 vCPU-minutes."]}}